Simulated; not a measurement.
{"material": "amorphous Ge₃₅S₆₅", "family": "selector and phase-change alloys", "design": {"base": "Ge", "second": "S", "second_percent": 65, "third": null, "third_percent": 0, "fourth": null, "fourth_percent": 0}, "nominal_atomic_percent": {"Ge": 35.0, "S": 65.0}, "method": "One cell of this glass, which learned potentials quenched from the melt and DFT then relaxed. One cell's values scatter about the glass's. The melts were cooled under a load, which was chosen to bring six trial glasses near their measured densities. So fast a quench leaves more disorder than a real glass has, and the composition may really crystallise or unmix. VASP then calculated the cells in r²SCAN+rVV10 at one k-point, without spin. A cell counts as relaxed if no force is over 0.15 eV/Å. A learned potential proposes how the ions follow a strain or a field, and directions in which it slides are pinned. That can leave one cell's modulus a fifth too high. The moduli are Voigt's averages, an upper bound. Neighbours are counted within 0.4 Å of the sum of their covalent radii but not across four-membered rings, and their means are over the atoms. The mean bond length averages each kind of bond's median. The formation energy is from the elements' crystals and molecules, whose runs had their own cutoff and k-meshes, with no correction. The electrons' responses are plain r²SCAN's. The spectrum is of independent electrons on a finer mesh, with the empty bands raised by HSE06's shift. Tauc's line is fitted where α is 100,000 to 400,000 per cm. The index is at 1550 nm, from that spectrum alone. The index leaves out the defects' absorption, below the Tauc gap or under 0.25 eV in r²SCAN. A nearly gapless cell's index can be a fifth from the others'.", "check_against_measurements": {"summary": "Against measurements on chalcogenide films and glasses, this method's mean error, and its root-mean-square error in a change, were: density 3% low and 4% (32 cases, and 1 with no value); Young's modulus 14% low and 20% (32 cases); index 7% high and 11% (18 cases); dielectric constant κ 4% high and 24% (8 cases, and 2 with no value); Tauc gap 22% low and 29% (27 cases). Over amorphous materials of all sorts, they were 1% high and 2% for 50 bond lengths, and 1% high and 13% for 53 coordination numbers. Between like materials the Tauc gap did no better than predicting no change. There were too few cases to judge dielectric constant κ. No formation energy or thermal conductivity was compared.", "properties": {"density": {"bar": "met", "least_change_taken_as_resolved": "10%"}, "Young's modulus": {"bar": "missed, with an error in a change of 20%, against a bar of 13% and 44% for predicting no change", "least_change_taken_as_resolved": "22%"}, "refractive index": {"bar": "missed, with an error in a change of 11%, against a bar of 3.5% and 22% for predicting no change", "least_change_taken_as_resolved": "13%"}, "mean bond length": {"bar": "missed, with an error in a change of 2.7% among films, against a bar of 2% and 22% for predicting no change", "least_change_taken_as_resolved": "4%"}, "mean coordination number": {"bar": "missed, with an error in a change of 13% (15% among films), against a bar of 10% and 69% for predicting no change", "least_change_taken_as_resolved": "17%"}}, "failed": {"Tauc gap, between like materials": "an error in a change of 29%, against a bar of 9% and 24% for predicting no change"}}, "atoms_in_the_cell": {"Ge": 35, "S": 65}, "density_g_per_cm3": 2.802, "youngs_modulus_gpa": 20.236, "mean_coordination": 2.64, "mean_bond_length_angstrom": 2.237, "formation_energy_ev_per_atom": -0.273, "static_dielectric_constant": 7.023, "refractive_index": 2.157, "tauc_gap_ev": 2.337, "bulk_modulus_gpa": 14.495, "shear_modulus_gpa": 7.984, "electronic_dielectric_constant": 4.668, "hse06_gap_between_levels_at_gamma_ev": 2.081, "failures": [], "structure_from_the_learned_potential": {"cubic_cell_side_angstrom": 13.929, "positions_angstrom": {"Ge": [[10.875, 3.3, 6.734], [7.637, 0.944, 4.046], [3.816, 2.689, 7.008], [10.302, 4.449, 1.588], [1.314, 12.128, 6.919], [7.445, 6.85, 0.8], [11.703, 11.057, 11.756], [6.459, 0.541, 11.0], [4.701, 6.087, 7.975], [9.236, 4.797, 4.745], [2.103, 0.283, 2.044], [6.085, 4.255, 9.93], [5.974, 0.847, 0.68], [10.346, 10.587, 4.56], [9.305, 8.134, 5.771], [4.237, 13.868, 8.014], [8.924, 8.973, 11.789], [10.264, 13.839, 5.508], [1.832, 2.998, 13.608], [13.565, 4.982, 8.132], [12.848, 11.624, 1.392], [2.895, 3.758, 2.621], [13.897, 12.01, 10.124], [9.305, 1.274, 12.754], [9.462, 13.157, 1.936], [2.418, 4.484, 5.959], [11.073, 6.649, 13.191], [3.775, 9.101, 0.169], [0.967, 7.174, 9.677], [4.203, 5.56, 0.016], [2.299, 9.487, 11.063], [3.711, 11.032, 2.295], [7.818, 7.141, 8.876], [1.014, 10.769, 4.367], [12.292, 3.286, 13.053]], "S": [[11.774, 6.005, 2.304], [1.055, 4.095, 1.436], [2.545, 8.633, 9.018], [7.846, 2.274, 0.064], [3.069, 9.941, 4.124], [13.541, 9.933, 2.887], [2.909, 5.44, 4.057], [2.269, 10.692, 0.619], [11.295, 7.692, 1.249], [0.538, 10.095, 6.459], [2.812, 6.456, 6.967], [0.776, 7.982, 11.747], [9.509, 11.082, 11.406], [11.528, 12.04, 5.716], [5.812, 13.34, 12.752], [10.727, 2.618, 11.66], [5.644, 3.996, 7.578], [0.151, 2.175, 12.393], [10.365, 13.515, 13.877], [5.464, 2.584, 11.199], [2.771, 1.891, 3.699], [4.14, 13.154, 2.602], [12.463, 10.056, 13.593], [3.062, 1.225, 0.077], [12.546, 13.114, 11.521], [8.139, 5.066, 9.781], [10.177, 0.826, 3.413], [1.916, 11.672, 11.163], [8.67, 3.438, 6.436], [11.436, 4.72, 5.082], [1.141, 4.924, 9.761], [8.646, 0.55, 10.74], [6.067, 13.302, 9.13], [2.914, 1.62, 8.729], [4.63, 5.922, 10.165], [12.654, 10.202, 9.882], [0.119, 13.332, 8.342], [13.296, 7.193, 8.097], [1.103, 12.98, 4.863], [12.866, 5.424, 12.751], [2.944, 4.511, 12.403], [11.654, 3.981, 8.704], [11.625, 2.724, 1.185], [5.433, 9.87, 1.454], [11.61, 1.212, 6.703], [4.806, 0.948, 6.068], [6.22, 7.528, 7.335], [8.579, 3.86, 2.839], [7.24, 8.67, 10.348], [8.148, 13.543, 5.92], [3.414, 11.852, 7.634], [8.327, 10.113, 5.401], [9.77, 7.506, 7.864], [4.306, 9.199, 11.957], [8.282, 8.87, 13.867], [7.31, 13.119, 2.296], [6.035, 6.274, 12.95], [11.282, 8.6, 4.848], [0.321, 3.848, 6.316], [2.924, 7.18, 0.906], [10.66, 7.635, 11.271], [4.843, 4.094, 1.565], [9.318, 5.295, 13.667], [8.142, 6.697, 4.553], [10.358, 11.113, 2.319]]}}, "structure_relaxed_by_dft": {"cubic_cell_side_angstrom": 13.996, "positions_angstrom": {"Ge": [[10.911, 3.335, 6.748], [7.643, 0.943, 3.995], [3.785, 2.681, 7.089], [10.32, 4.476, 1.59], [1.313, 12.185, 6.928], [7.487, 6.859, 0.774], [11.765, 11.096, 11.824], [6.491, 0.567, 11.119], [4.738, 6.095, 8.023], [9.286, 4.833, 4.75], [2.167, 0.325, 2.091], [6.096, 4.284, 10.015], [6.029, 0.884, 0.735], [10.401, 10.657, 4.56], [9.383, 8.185, 5.796], [4.203, 13.939, 8.15], [8.985, 8.997, 11.81], [10.296, 13.923, 5.494], [1.857, 3.038, 13.693], [13.636, 5.017, 8.152], [12.884, 11.663, 1.388], [2.976, 3.786, 2.633], [13.948, 12.047, 10.154], [9.373, 1.282, 12.822], [9.496, 13.214, 1.916], [2.453, 4.496, 5.993], [11.098, 6.694, 13.283], [3.786, 9.147, 0.156], [0.957, 7.194, 9.732], [4.206, 5.607, 13.996], [2.297, 9.508, 11.106], [3.742, 11.084, 2.29], [7.876, 7.136, 8.898], [1.021, 10.824, 4.363], [12.358, 3.335, 13.149]], "S": [[11.794, 6.045, 2.289], [1.103, 4.121, 1.486], [2.536, 8.652, 9.056], [7.912, 2.27, 0.085], [3.079, 9.99, 4.12], [13.617, 9.976, 2.881], [3.022, 5.451, 4.102], [2.285, 10.746, 0.616], [11.242, 7.728, 1.291], [0.551, 10.141, 6.458], [2.839, 6.465, 7.019], [0.775, 8.004, 11.805], [9.564, 11.12, 11.456], [11.61, 12.146, 5.649], [5.861, 13.424, 12.88], [10.816, 2.624, 11.741], [5.642, 3.994, 7.661], [0.152, 2.207, 12.509], [10.436, 13.58, 13.939], [5.48, 2.614, 11.302], [2.956, 1.927, 3.734], [4.212, 13.195, 2.611], [12.512, 10.092, 13.658], [3.104, 1.275, 0.085], [12.605, 13.161, 11.56], [8.169, 5.066, 9.84], [10.156, 0.857, 3.399], [1.913, 11.701, 11.189], [8.702, 3.515, 6.471], [11.494, 4.725, 5.07], [1.129, 4.939, 9.806], [8.677, 0.574, 10.804], [5.992, 13.326, 9.312], [2.883, 1.641, 8.843], [4.669, 5.988, 10.221], [12.711, 10.223, 9.944], [0.071, 13.355, 8.352], [13.352, 7.229, 8.15], [1.114, 13.042, 4.859], [12.917, 5.481, 12.856], [2.937, 4.56, 12.456], [11.723, 4.011, 8.717], [11.691, 2.768, 1.215], [5.46, 9.912, 1.435], [11.613, 1.23, 6.738], [4.788, 0.921, 6.194], [6.286, 7.503, 7.344], [8.598, 3.864, 2.857], [7.307, 8.698, 10.35], [8.18, 13.641, 5.914], [3.392, 11.918, 7.721], [8.404, 10.178, 5.461], [9.839, 7.489, 7.877], [4.31, 9.219, 12.003], [8.342, 8.869, 13.896], [7.341, 13.139, 2.262], [6.04, 6.336, 13.001], [11.365, 8.676, 4.863], [0.325, 3.902, 6.315], [2.92, 7.223, 0.894], [10.715, 7.644, 11.319], [4.896, 4.14, 1.528], [9.353, 5.288, 13.703], [8.258, 6.767, 4.502], [10.373, 11.152, 2.31]]}}, "run_times": ["melt and quench on a learned NEP in LAMMPS, and an anneal on PET-MAD-S 1.6, 6 runs (100 atoms): 862 to 2,202 s each on 4 vCPUs (AMD EPYC, Intel Xeon).", "r²SCAN+rVV10 relaxation in VASP, 6 runs (100 atoms): 244 to 1,373 s each on 16 vCPUs (AMD EPYC, Intel Xeon).", "r²SCAN response to a field in VASP, 4 runs (100 atoms): 1,299 to 2,143 s each on 16 vCPUs (AMD EPYC, Intel Xeon).", "r²SCAN+rVV10 force constants in VASP, 4 runs (100 atoms): 427 to 1,240 s each on 16 vCPUs (AMD EPYC, Intel Xeon).", "r²SCAN+rVV10 elastic constants in VASP, 6 runs (100 atoms): 688 to 1,077 s each on 16 vCPUs (AMD EPYC, Intel Xeon).", "HSE06 levels in VASP, 4 runs (100 atoms): 141 to 526 s each on 16 vCPUs (AMD EPYC, Intel Xeon).", "r²SCAN optical spectrum in VASP, 4 runs (100 atoms): 365 to 1,320 s each on 16 vCPUs (AMD EPYC, Intel Xeon)."]}